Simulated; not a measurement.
{"formula": "VP2O6", "space_group": "C2/c", "property": "electric field gradients and quadrupole couplings", "method": {"name": "r²SCAN+U (U = 1 eV on V)", "program": "dft", "known_error": "In our tests on 74 crystals, none a known magnet or with a U, 83 quadrupole couplings lay typically 10% from the measured ones, but small ones can be far off, and in four salts with nearly degenerate d orbitals Fe's Mössbauer splittings were mostly 1.6 to 3 times too large."}, "notes": ["The gradients are for atoms at rest. Vzz is the tensor's principal value of largest size. A coupling is the size of eQVzz/h, for the isotope's tabulated quadrupole moment Q (Stone, IAEA, INDC(NDS)-0833, 2021). A site's number counts its element's sites in the structure's order.", "The gradients are those of the magnetic state, whose order, uneven filling of the orbitals or slight distortion can give a site a gradient or an asymmetry that the structure's symmetry forbids. Where it makes a site's atoms differ, the largest is given. An NQR line leaves out the hyperfine field of that order, which would split it.", "The remaining notes are on the crystal's structure and ground state.", "In our tests on oxides, the gap in r²SCAN with a U missed measured ones by 0.5 eV on average, and was about as often too wide as too narrow.", "r²SCAN+U can choose the wrong magnetic order, or give one to a crystal that really has none."], "caution": "The crystal's structure or ground state is in some doubt; see the notes after the results.", "values": {"sites": {"V": {"Vzz_1e21_V_per_m2": 1.03, "asymmetry": 0.29, "Vzz_axis": "along c", "isotope": "51V", "quadrupole_coupling_size_MHz": 1.3, "highest_NQR_line_MHz": 0.276}, "P": {"Vzz_1e21_V_per_m2": -7.54, "asymmetry": 0.28}, "O1": {"Vzz_1e21_V_per_m2": 9.49, "asymmetry": 0.36, "isotope": "17O", "quadrupole_coupling_size_MHz": 5.87, "highest_NQR_line_MHz": 1.72}, "O2": {"Vzz_1e21_V_per_m2": 9.32, "asymmetry": 0.13, "isotope": "17O", "quadrupole_coupling_size_MHz": 5.77, "highest_NQR_line_MHz": 1.72}, "O3": {"Vzz_1e21_V_per_m2": 14.5, "asymmetry": 0.29, "isotope": "17O", "quadrupole_coupling_size_MHz": 8.97, "highest_NQR_line_MHz": 2.65}}}, "structure": {"cell": {"a": 9.903, "b": 8.915, "c": 4.987, "beta": 107.14}, "sites": [["V", "4e", 0, 0.1018, 0.25], ["P", "8f", 0.21, 0.4094, 0.2341], ["O", "8f", 0.1314, 0.0757, 0.6728], ["O", "8f", 0.1481, 0.2576, 0.1941], ["O", "8f", 0.1476, 0.4973, 0.4519]], "relaxed_in": "r²SCAN+U (U = 1 eV on V)", "starting_structure": "a calculated one from the Alexandria database"}, "ground_state": {"method": "r²SCAN+U", "program": "dft", "energy_above_hull_meV_per_atom": 16, "magnetic_order": "antiferromagnetic"}, "notes_on_the_results": {"notes": ["By Löwdin's projections, V's d orbitals hold 3.52 electrons, and dxy + dx²−y² − (dxz + dyz)/2 − dz² is −0.06, with z along the axis of Vzz. These counts move charge from anions to cations, so they compare only between sites with like neighbours, and to about 0.03 electron. A positive imbalance makes Vzz more positive, but uneven p orbitals, which aren't counted, often outweigh it.", "The remaining notes are on the crystal's structure and ground state.", "Learned potentials relaxed some other structures of this formula and put them higher, and DFT didn't calculate them, so one may still be lower."]}, "run_times": {"this_property": ["r²SCAN+U single point with electric field gradients (36 atoms, 96 k-points, spin-polarised): 36 s on 16 vCPUs (AMD EPYC).", "r²SCAN+U single point (36 atoms, 96 k-points, spin-polarised): 49 s on 16 vCPUs (AMD EPYC).", "Together these used 23 vCPU-minutes."]}}